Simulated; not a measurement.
{"formula": "PdGeS3", "space_group": "C2/m", "property": "point defect", "of": {"defect": "interstitial Ge"}, "method": {"name": "r²SCAN+rVV10 supercell at one k-point, searched from several starting structures in PBEsol, corrected for its size, and set against HSE06's band edges", "program": "VASP 6.6.1, with our DFT code for the band edges and the permittivity, and pydefect 0.10.1 for the correction", "known_error": "This sort of defect wasn't checked systematically, but donors' levels deeper than 0.1 eV were 0.4 eV from measured ones on average, and anion vacancies' 0.6 eV; formation energies were 0.5 eV off for Schottky and Frenkel pairs, nearly all in halides, and a like calculation of neutral oxygen vacancies was 0.8 eV off."}, "notes": ["Charges from +4 to 0 were calculated, in a supercell of 50 atoms whose images lie 9.9 Å apart. There, at one mean-value k-point, away from Γ, VASP relaxed 34 defect structures with PBEsol, and then, with r²SCAN+rVV10, the best at each charge that the defect held. A relaxation stops, often at its first step in the second functional, once it is predicted to gain under 4 meV more in the first or 8 meV in the second, and that gain is counted. One that runs out of steps may have up to 50 meV left. The size correction (after Kumagai and Oba) uses a static permittivity of 5.9 to 11.2 by axis.", "The remaining notes are on the crystal's structure and ground state.", "The gap in r²SCAN+rVV10 is typically 20 to 30% too narrow, by our tests."], "caution": "Some of these results are doubtful; see the notes after them.", "structure": {"cell": {"a": 14.185, "b": 3.462, "c": 9.102, "beta": 106.76}, "sites": [["Pd", "4i", 0.1137, 0, 0.4724], ["Ge", "4i", 0.4145, 0, 0.1917], ["S", "4i", 0.1289, 0, 0.9679], ["S", "4i", 0.3227, 0, 0.3543], ["S", "4i", 0.4221, 0, 0.7073]], "relaxed_in": "r²SCAN+rVV10", "starting_structure": "a calculated one from the Materials Project"}, "values": {"host_band_gap_eV": 2.23, "stable_charges": [2, 1, 0], "further_charges_may_be_stable": true, "transition_levels": [{"charges": "+2/+1", "above_valence_band_eV": 0.64, "below_conduction_band_eV": 1.58}, {"charges": "+1/0", "above_valence_band_eV": 1.07, "below_conduction_band_eV": 1.16}], "formation_energy_with_fermi_level_at_valence_band_top_eV": {"+3": 0.81, "+2": -0.09, "+1": 0.55, "0": 1.62}, "formation_energy_with_fermi_level_in_mid_gap_eV": 1.62, "growth_for_these_energies": {"favours_the_defect": "most", "chemical_potentials_from_elements_at_0_K_eV": {"Ge": -0.59}, "in_equilibrium_with": ["solid GeS₂ from the Materials Project", "solid PdGeS (structure by analogy)"]}, "opposite_growth": {"chemical_potentials_from_elements_at_0_K_eV": {"Ge": -1.03}, "in_equilibrium_with": ["solid GeS₂ from the Materials Project", "solid PdS₂ from the Materials Project"], "adds_to_formation_energy_eV": 0.44}, "unpaired_electrons": {"+2": 0, "+1": 1, "0": 0}, "capture_of_a_carrier": {"charge_before": 1, "captures": "electron", "zero_phonon_line_eV": 1.16, "relaxation_energy_eV": 0.22, "mean_phonon_energy_meV": 24, "huang_rhys_factor": null, "classical_barrier_to_nonradiative_capture_eV": null, "emission_peak_if_radiative_eV": 0.94, "emission_width_at_300_K_eV": 0.26}}, "ground_state": {"method": "r²SCAN+rVV10", "program": "our DFT code", "energy_above_hull_meV_per_atom": 0, "magnetic_order": "none"}, "notes_on_the_results": {"notes": ["Aligned by the mean electrostatic potential, HSE06's valence-band top lies 0.54 eV below r²SCAN+rVV10's, and its conduction-band bottom 0.36 eV above r²SCAN+rVV10's, whose gap is 1.32 eV with the supercell's settings. Unless it is said below, a deep level stays put while those edges move, so its depth changes by that edge's shift.", "At a charge of +2, it has 6 S at 2.62 to 2.72 Å. At a charge of +1, with one unpaired electron and 61% of the atoms' spin on two Pd and one Ge, it has 2 S at 2.35 Å and 2 Pd at 2.37 to 2.61 Å, and one Pd atom has moved 1.9 Å away from it. At a charge of 0, it has 4 S at 2.46 to 2.84 Å and 2 Pd at 2.49 to 2.70 Å, and one Pd atom has moved 2.1 Å away from it.", "From its element at 0 K, whatever else that would form, it costs 0.59 eV less.", "At a charge of +1 the defect can capture an electron from the conduction-band bottom, which frees 1.16 eV. The atoms then move, and give 0.22 eV to phonons, so the emission peaks at 0.94 eV. Of that relaxation, 0.04 eV is the correction for the cell's size, mostly for the ions' polarisation beyond it. The motion and its forces are only those within the cell. By the forces that set off that motion, the phonons' mean energy is 24 meV. That makes the band 0.17 eV wide at half its height in the cold, and 0.26 eV at 300 K. The classical barrier to capture and the Huang–Rhys factor are too sensitive to the small forces that were left on the initial structure to be given. Any error in HSE06's gap passes into these energies. Stiff modes rule the phonons' mean energy, so a Huang–Rhys factor made from it would be a lower bound. In our tests in GaN, this method's emission peaks were 0.15 to 0.9 eV too low.", "No run was made at a negative charge, since the search stops where PBEsol shows no level of the defect's own for more electrons, so such a state isn't ruled out. At charges of +4, +2 and 0, nine of the structures began with this Ge exchanged with a nearby Pd, or in a further void, between cations. Low-lying results were relaxed at neighbouring charges too. The promising ones were relaxed with r²SCAN+rVV10 too, and were to count only where they lay over 0.05 eV below the best other structure. In VASP's runs with r²SCAN+rVV10, those led to a lower structure than the rest of the search did, by 1.08 eV at +1 and 1.59 eV at 0. At +1 and 0 this Ge has taken the place of one Pd, and lies 0.55 to 0.61 Å from that site. So the defect is there really Ge on Pd's site, with an interstitial Pd 2.37 to 2.49 Å away. At +1 that Pd has 4 S at 2.29 to 2.75 Å and 1 Ge at 2.37 Å. No barrier between the forms was calculated, so a higher one may persist, with other levels. Not every stable charge has that form, and a level between two forms holds only in equilibrium, since the atoms have to change places. Once this Ge has the site of one Pd, and that atom lies about 3.8 Å away or more, the two are taken as separate defects, and aren't counted here. Those may together cost less.", "With the Fermi level at the valence-band top, the formation energy is 2.08 eV at a charge of +4. By these runs that charge is never stable, and in a larger cell the defect may not keep it.", "With the Fermi level less than 0.05 eV above the valence-band top its energy is below zero, so it would form until it had pushed the Fermi level back.", "At a charge of +3, where it isn't stable, the last carriers may be the band's own, which only so small a cell holds near the defect. The size correction reaches 2.2 eV, so the energy at a charge of +3 is less sure. Each charge's spin was chosen in PBEsol, at a k-point that splits degenerate levels, so a higher one may be the true one. Only its likeliest places were calculated, so a lower one may have been missed. Only the nearest neighbours are listed, so longer bonds may be left out."]}, "run_times": {"this_property": ["Our DFT code, r²SCAN single point, 2 runs (10 atoms): 12 s (60 k-points) and 22 s (225 k-points) on 4 vCPUs (AMD EPYC).", "Our DFT code, r²SCAN single point with band energies (10 atoms, 60 k-points, bands at 104 k-points): 7 s on 16 vCPUs (AMD EPYC).", "Our DFT code, r²SCAN single point with band energies, 3 runs (10 atoms): from 9 s (96 k-points, bands at 4 k-points) to 12 s (60 k-points, bands at 52 k-points) on 4 vCPUs (AMD EPYC), summing to 33 s.", "Our DFT code, HSE06 single point with band energies (10 atoms, 81 k-points, bands at 5 k-points): 1.8 min on 16 vCPUs (AMD EPYC).", "Our DFT code, r²SCAN DFPT Γ-point phonons, permittivity and Born charges with their ground state (10 atoms, 81 k-points, 192-point k-mesh for the density and further k-points of its own for the field's response): 65 s on 16 vCPUs (AMD EPYC).", "pydefect, finite-size charge corrections, 36 runs: 2 to 4 s each on 4 vCPUs, summing to 1.7 min.", "Its runs, timed or not, include those on the perfect crystal, and any on an element, but not those behind its hull of competing phases."]}}